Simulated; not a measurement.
{"formula": "BaFe12O19", "space_group": "P6_3/mmc", "property": "the optical frequencies, with the atoms that move in each", "method": {"name": "lattice dynamics at Γ, starting from the crystal as relaxed in r²SCAN+D4", "program": "our DFT code", "run_in": "r²SCAN+D4", "as_run": ["Our DFT code calculated the vibrations at Γ from displacements in r²SCAN+D4, for the relaxed crystal, in its magnetic order."], "in_general": "The harmonic frequencies at the zone centre of the primitive cell are calculated in the ground state's own method and magnetic order, for a metal or an insulator. They leave out the longitudinal shift, anharmonicity and the rest of the zone, so they can't show that a crystal is stable. Against 15 or more crystals' measurements, r²SCAN's and HSE06's highest frequency was typically 2 or 3% off, more if soft. Our DFT code gives the force constants, or VASP the forces on displaced atoms, from which our own scripts take them. The scripts impose the crystal's symmetry and the acoustic sum rule, and find the modes."}, "notes": ["Our DFT code calculated the vibrations at Γ from displacements in r²SCAN+D4, for the relaxed crystal, in its magnetic order."], "caution": "Some of these results are doubtful; see the notes after them.", "structure": {"cell": {"a": 5.862, "c": 23.091}, "sites": [["Ba", "2c", "1/3", "2/3", 0.25], ["Fe", "2a", 0, 0, 0], ["Fe", "2b", 0, 0, 0.25], ["Fe", "4f", "1/3", "2/3", 0.5268], ["Fe", "4f", "1/3", "2/3", 0.6903], ["Fe", "12k", 0.1689, 0.3378, 0.1082], ["O", "4e", 0, 0, 0.1512], ["O", "4f", "1/3", "2/3", 0.0549], ["O", "6h", 0.818, 0.636, 0.25], ["O", "12k", 0.1575, 0.315, 0.5519], ["O", "12k", 0.4988, -0.0024, 0.1497]], "relaxed_in": "r²SCAN+D4", "starting_structure": "a measured one from the Crystallography Open Database"}, "values": {"lowest_optical_vibration_at_Γ_in_cm⁻¹": -39, "highest_vibration_at_Γ_without_the_longitudinal_shift_in_cm⁻¹": 692}, "notes_on_the_results": {"notes": ["Optical vibrations at Γ in cm⁻¹, each with the element that has the largest share of its kinetic energy: 39i (91% Fe), 26 (90% Fe), 48 (×2, 71% Fe), 51 (×2, 49% Fe), 86 (×2, 77% Fe), 90 (×2, 66% Ba), 96 (70% Fe), 98 (69% Ba), 104 (×2, 58% Ba), 113 (88% Fe), 113 (88% Fe), 117 (92% Fe), 117 (92% Fe), 118 (80% Ba), 126 (×2, 76% Fe), 128 (×2, 88% Fe), 142 (66% Fe), 163 (×2, 87% Fe), 166 (×2, 73% Fe), 167 (×2, 92% Fe), 168 (×2, 85% Fe), 171 (×2, 72% Fe), 172 (×2, 85% Fe), 177 (×2, 92% Fe), 178 (×2, 93% Fe), 187 (78% Fe), 190 (95% O), 190 (95% O), 192 (86% Fe), 206 (×2, 78% Fe), 206 (86% Fe), 207 (89% Fe), 210 (×2, 78% Fe), 211 (84% Fe), 217 (80% Fe), 220 (×2, 68% Fe), 230 (×2, 74% O), 238 (×2, 62% O), 243 (×2, 54% Fe), 246 (×2, 86% O), 254 (×2, 62% Fe), 255 (77% Fe), 260 (×2, 57% O), 266 (100% O), 266 (100% O), 270 (×2, 85% O), 274 (×2, 89% O), 275 (×2, 91% O), 277 (×2, 76% O), 286 (55% O), 289 (×2, 74% Fe), 294 (84% Fe), 306 (100% O), 307 (100% O), 309 (79% Fe), 314 (×2, 68% Fe), 319 (×2, 58% O), 324 (85% Fe), 324 (58% O), 326 (×2, 76% O), 328 (61% Fe), 337 (67% Fe), 338 (×2, 58% Fe), 342 (×2, 83% O), 345 (×2, 91% O), 347 (×2, 72% Fe), 348 (54% O), 352 (51% O), 353 (×2, 86% Fe), 373 (×2, 90% O), 376 (×2, 91% O), 381 (×2, 92% O), 387 (×2, 92% O), 394 (59% O), 399 (62% O), 402 (×2, 89% O), 402 (×2, 89% O), 403 (×2, 88% O), 403 (×2, 88% O), 405 (68% O), 412 (52% O), 423 (92% O), 423 (92% O), 424 (93% O), 425 (93% O), 441 (×2, 86% O), 442 (×2, 87% O), 443 (63% O), 445 (×2, 92% O), 445 (×2, 92% O), 452 (76% O), 458 (64% O), 465 (66% O), 480 (83% O), 480 (82% O), 487 (81% O), 497 (93% O), 501 (92% O), 523 (×2, 93% O), 524 (×2, 91% O), 526 (×2, 94% O), 526 (×2, 92% O), 544 (×2, 85% O), 545 (×2, 86% O), 546 (×2, 86% O), 549 (×2, 87% O), 575 (×2, 82% O), 576 (×2, 81% O), 579 (87% O), 593 (×2, 92% O), 594 (×2, 95% O), 596 (×2, 93% O), 597 (×2, 96% O), 600 (87% O), 601 (87% O), 626 (83% O), 654 (97% O), 655 (96% O), 657 (93% O), 657 (92% O), 664 (93% O), 664 (93% O), 666 (99% O), 667 (99% O), 691 (99% O), 692 (99% O). In a polar crystal these are the transverse frequencies.", "The lowest frequency is too near zero to tell whether the crystal would distort, since for such a vibration a real one under 59 cm⁻¹ can't be told from an imaginary one.", "By site, the lowest vibration's kinetic energy is 89% Fe2.", "With an imaginary vibration, no element's frequency in step with its copies is given, nor the root mean square of all."], "on_the_method": {"caveats": ["The lowest frequency is too near zero to tell whether the crystal would distort, since for such a vibration a real one under 59 cm⁻¹ can't be told from an imaginary one."]}}, "run_times": {"this_calculation": ["Our DFT code, r²SCAN+D4 finite-difference Γ-point phonons with their ground state (64 atoms, 54 k-points, spin-polarised): 71 min on 16 vCPUs (AMD EPYC)."]}}